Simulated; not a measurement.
{"formula": "MgRh2PdC", "space_group": "P4/mmm", "property": "relaxed structure and formation energy", "method": {"name": "r²SCAN", "program": "dft", "known_error": "On alloys and other crystals with few anions or none in our tests, it missed measured formation enthalpies by 0.05 eV per atom and volumes by 1.5% on average. Its competing phases and elements may have used any of our builds. Put on one zero, their energies agreed within 0.13 meV per atom in nine of ten, but about one magnetic run in fifty ended in another state."}, "notes": ["A learned potential took the relaxation's first steps, and DFT finished it. No distortion of lower symmetry was looked for, except any that an order of spins or orbitals brings, so the crystal may be unstable against one.", "The hull is built from a list of measured and predicted phases of these elements, in the same method. Most of those were relaxed by a learned potential and then loosely by DFT, which in a few left the potential's cell as it was.", "In our tests the cohesive energies of 22 transition metals missed by 0.4 eV per atom on average, and a compound carries its elements' errors in proportion.", "The states at the Fermi level are averaged over about 0.1 eV.", "Our list of phases has no other structure of this formula, so none was compared."], "structure": {"cell": {"a": 4.016, "c": 4.165}, "sites": [["Mg", "1a", 0, 0, 0], ["Rh", "2e", 0, 0.5, 0.5], ["Pd", "1c", 0.5, 0.5, 0], ["C", "1d", 0.5, 0.5, 0.5]], "relaxed_in": "r²SCAN", "before_relaxation": {"source": "a calculated one from the Alexandria database", "space_group": "P4/mmm", "cell": {"a": 4.048, "c": 4.196}, "sites": [["Mg", "1a", 0, 0, 0], ["Rh", "2e", 0, 0.5, 0.5], ["Pd", "1c", 0.5, 0.5, 0], ["C", "1d", 0.5, 0.5, 0.5]]}}, "values": {"formation_energy_eV_per_atom": -0.251, "energy_above_hull_meV_per_atom": 59, "cohesive_energy_eV_per_atom": 5.11, "band_gap_eV": 0.0, "states_at_fermi_level_per_eV_per_atom": 0.16, "unenhanced_sommerfeld_coefficient_mJ_per_K2_per_mol_of_atoms": 0.38, "density_g_per_cm3": 8.62, "volume_Å3_per_atom": 13.44, "magnetic_order": "none", "dimensions_of_bonding": 3, "is_polar": false, "nearest_neighbours_Å": {"Rh–C": 2.01, "Pd–C": 2.08, "Mg–Pd": 2.84}, "neighbours": {"Mg": "4 Pd at 2.84 Å and 8 Rh at 2.89 Å [cuboctahedron]", "Rh": "2 C at 2.01 Å (180° apart), 4 Rh at 2.84 Å, 4 Mg at 2.89 Å and 4 Pd at 2.89 Å", "Pd": "2 C at 2.08 Å (180° apart), 4 Mg at 2.84 Å and 8 Rh at 2.89 Å", "C": "4 Rh at 2.01 Å and 2 Pd at 2.08 Å [CRh₄Pd₂ octahedron]"}, "lowest_mixture_of_other_formulas": [{"formula": "MgRh3C", "space_group": "Pm-3m", "share_of_atoms": 0.5, "formation_energy_eV_per_atom": -0.267, "structure_is_by_analogy": true}, {"formula": "MgPd2", "space_group": "Pnma", "share_of_atoms": 0.3, "formation_energy_eV_per_atom": -0.587, "structure_is_from": "the Materials Project"}, {"formula": "C", "share_of_atoms": 0.1}, {"formula": "Rh", "share_of_atoms": 0.1}], "energy_above_that_mixture_meV_per_atom": 59}, "notes_on_the_results": {"notes": ["The formation energy is relative to hcp Mg, fcc Rh, fcc Pd (ferromagnetic in r²SCAN, unlike the real metal; the moments lower that metal by about 10 meV per Pd atom) and graphite.", "No lower state came from starting with parallel or opposed spins.", "It has no gap, as the valence and conduction bands overlap, by at least 0.61 eV."]}, "run_times": {"relaxation_and_ground_state": ["The learned potential PET-MAD, first guess at the structure, which DFT may not use (5 atoms): 13 s on 4 vCPUs (AMD EPYC).", "r²SCAN single point, 10 runs: from 4 s (5 atoms, 432 k-points, light settings) to 26 s (10 atoms, 216 k-points, spin-polarised, light settings) on 4 vCPUs (Intel Xeon), summing to 2.0 min.", "r²SCAN relaxation (5 atoms, 588 k-points, 5 steps): 14 s on 4 vCPUs (Intel Xeon).", "r²SCAN single point with band energies, 3 runs (5 atoms, 640 k-points): from 6 s (bands at 23 k-points) to 12 s (bands at 283 k-points) on 4 vCPUs (Intel Xeon), summing to 25 s.", "r²SCAN single point with band energies (5 atoms, 640 k-points, bands at 914 k-points): 9 s on 16 vCPUs (Intel Xeon).", "Together these used 14 vCPU-minutes."]}}